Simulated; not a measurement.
{"formula": "VWMo2", "space_group": "P4/mmm", "property": "electric field gradients and quadrupole couplings", "method": {"name": "r²SCAN", "program": "dft", "known_error": "In our tests on 74 crystals, 83 quadrupole couplings of various elements lay typically 10% from the measured ones, and within 25% four times in five, though small ones can be far off."}, "notes": ["The gradients are for atoms at rest. Vzz is the tensor's principal value of largest size. A coupling is the size of eQVzz/h, for the isotope's tabulated quadrupole moment Q (Stone, IAEA, INDC(NDS)-0833, 2021).", "Spin–orbit coupling is left out, which can move the gradients at and beside W. In our tests it moved some heavy elements' by next to nothing, and Bi's in Bi₂Se₃ by over half.", "We haven't compared a gradient at W with measurement, so the known error doesn't cover it."], "caution": "Some of these results are doubtful; see the notes after them.", "structure": {"cell": {"a": 3.113, "c": 6.219}, "sites": [["V", "1a", 0, 0, 0], ["W", "1b", 0, 0, 0.5], ["Mo", "2h", 0.5, 0.5, 0.2447]], "relaxed_in": "r²SCAN", "starting_structure": "a calculated one from the Open Quantum Materials Database"}, "values": {"sites": {"V": {"Vzz_1e21_V_per_m2": 0.17, "asymmetry": 0.0, "Vzz_axis": "along c", "isotope": "51V", "quadrupole_coupling_size_MHz": 0.21, "highest_NQR_line_MHz": 0.045}, "W": {"Vzz_1e21_V_per_m2": -1.12, "asymmetry": 0.0}, "Mo": {"Vzz_1e21_V_per_m2": null}}}, "ground_state": {"method": "r²SCAN", "program": "dft", "energy_above_hull_meV_per_atom": 9, "magnetic_order": "none"}, "notes_on_the_results": {"notes": ["In 10²¹ V/m², Vzz comes out as +0.05 (asymmetry 0.00) at Mo. That isn't given as a value, since it changes much with the k-points.", "At V, a coarser mesh of k-points changes the gradient by 19%.", "By Löwdin's projections, V's d orbitals hold 3.88 electrons, and dxy + dx²−y² − (dxz + dyz)/2 − dz² is −0.01, with z along the axis of Vzz. These counts move charge from anions to cations, so they compare only between sites with like neighbours, and to about 0.03 electron. A positive imbalance makes Vzz more positive, but uneven p orbitals, which aren't counted, often outweigh it.", "At W, a coarser mesh of k-points may change the gradient by up to a quarter, or by 0.04 × 10²¹ V/m² where it is small.", "The remaining notes are on the crystal's structure and ground state.", "The crystal lies 9 meV per atom above another structure of this formula, one from OQMD in space group Fm-3m."]}, "run_times": {"this_property": ["r²SCAN single point with electric field gradients (4 atoms, 16,250 k-points): 14 s on 16 vCPUs (AMD EPYC).", "r²SCAN single point with electric field gradients (4 atoms, 6,084 k-points): 16 s on 4 vCPUs (AMD EPYC).", "r²SCAN single point (4 atoms, 3,388 k-points): 20 s on 4 vCPUs (AMD EPYC).", "Together these used 6.1 vCPU-minutes."]}}